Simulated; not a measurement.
{"formula": "Tl2HgGeTe4", "space_group": "I-42m", "property": "piezoelectric response", "method": {"name": "r²SCAN+rVV10, from the Berry phases and stresses of strained cells, the Born charges and the vibrations at Γ, at 0 K, with the response to a field in r²SCAN", "program": "dft", "known_error": "In our tests of r²SCAN on three crystals like wurtzite, d₃₃ was 2 to 20% from the measured one, and a soft crystal's coefficients, or those whose electrons' and atoms' parts largely cancel, can be much further off."}, "notes": ["The coefficients are the independent ones of one domain, in Voigt's notation, with x along a and y in the plane of a and b. e is for a held strain, and d for a free crystal. Both change sign in the inverted crystal.", "The remaining notes are on the crystal's structure and ground state.", "The ground state's two gaps alone don't show whether spin–orbit coupling has inverted the bands."], "caution": "Some of these results are doubtful; see the notes after them.", "values": {"largest_longitudinal_e_C_per_m2": 0.46, "largest_longitudinal_d_pC_per_N": 17.3, "largest_shear_d_pC_per_N": 30.6, "size_of_hydrostatic_d_pC_per_N": 0.0, "largest_longitudinal_g_mV_m_per_N": 62.6, "largest_thickness_coupling_k2_percent": 1.8, "largest_shear_thickness_coupling_k2_percent": 4.8, "largest_clamped_film_e31f_C_per_m2": 0.48, "largest_harvesting_figure_GPa": 0.89, "e_C_per_m2": {"e14": 0.4, "e36": 0.4}, "d_pC_per_N": {"d14": 30.6, "d36": 28.5}, "elastic_constants_GPa": {"C11": 38.3, "C12": 21.5, "C13": 18.0, "C33": 58.7, "C44": 13.2, "C66": 13.9}}, "structure": {"cell": {"a": 8.421, "c": 7.121}, "sites": [["Tl", "4c", 0, 0.5, 0], ["Hg", "2a", 0, 0, 0], ["Ge", "2b", 0, 0, 0.5], ["Te", "8i", 0.1749, 0.1749, 0.2763]], "relaxed_in": "r²SCAN+rVV10", "starting_structure": "a measured one from the Crystallography Open Database"}, "ground_state": {"method": "r²SCAN+rVV10", "program": "dft", "energy_above_hull_meV_per_atom": 0, "magnetic_order": "none"}, "notes_on_the_results": {"notes": ["The longitudinal e is largest in size along (x, y, z) = (0.58, 0.58, 0.58), at +0.46 C/m². Of that, −0.20 comes from the electrons with the atoms held, and +0.66 from the atoms' shifts, to which the vibration at 83 cm⁻¹ (86% Te, by kinetic energy) gives +0.40.", "A plate's most nearly longitudinal thickness vibration has a coupling k² of up to 1.8%, with the plate's normal along (x, y, z) = (0.60, 0.60, 0.53). Along it, the static permittivity with the cell held is 29.5, and the stiffness against stretching is 45 GPa. A shear thickness vibration's k² is up to 4.8%, with the normal along the lattice's [110]. Its motion is along (x, y, z) = (0.00, 0.00, 1.00), with an e of 0.40 C/m² in size and a stiffness at zero field of 13.2 GPa. The static permittivity along that normal is 27.4.", "In a film that its substrate holds in the plane, the transverse coefficient e₃₁,f, which is the charge on its faces for a stretch in the plane, is up to 0.48 C/m² in size, with the film's normal along (x, y, z) = (0.63, 0.63, 0.45). With that normal, e₃₁,f is −0.48 C/m² for a stretch along (x, y, z) = (−0.32, −0.32, 0.89), against −0.34 for one across that. Of the −0.48, +0.28 comes from the electrons with the atoms held, and −0.76 from the atoms' shifts, to which the vibration at 83 cm⁻¹ (86% Te, by kinetic energy) gives −0.61. The harvesting figure e₃₁,f²/ε is up to 0.89 GPa, with the normal along (x, y, z) = (0.63, 0.63, 0.45), where the film's relative permittivity is 29.5.", "In size, the largest longitudinal d is 17.3 pC/N, along (x, y, z) = (0.58, 0.58, 0.58). The largest voltage coefficient g of a plate with electrodes on its faces, which is d over the free crystal's permittivity, both along its normal, is 62.6 mV m/N, along (x, y, z) = (0.59, 0.59, 0.55). The largest shear coefficient of any cut is 30.6 pC/N in size, with the field along a, and the shear in the plane normal to the field. The crystal isn't polar, so an equal pressure on all sides gives no polarisation.", "A run warned that its k-mesh is coarse for the Berry phase, since the states at two neighbouring points overlap by only 0.77. So e and the figures that follow from it may be off, by an amount that we haven't tested.", "Spin–orbit coupling may invert the bands, and these values, which leave it out, could then be far off.", "The remaining notes are on the crystal's structure and ground state.", "In r²SCAN+rVV10, a gap as narrow as this crystal's is often half the real one, or less."]}, "run_times": {"this_property": ["r²SCAN+rVV10 finite-difference Γ-point phonons with their ground state (8 atoms, 192 k-points): 67 s on 16 vCPUs (AMD EPYC).", "r²SCAN DFPT permittivity and Born charges with their ground state (8 atoms, 192 k-points, 8×8×8 k-mesh for the density and further k-points of its own for the field's response): 81 s on 16 vCPUs (AMD EPYC).", "r²SCAN+rVV10 single point with Berry-phase polarisation, 2 runs (8 atoms, 7×7×7 k-mesh): 27 to 35 s each on 4 vCPUs (AMD EPYC).", "r²SCAN+rVV10 single point with Berry-phase polarisation, 3 runs (8 atoms, 7×7×7 k-mesh): 10 to 23 s each on 16 vCPUs (AMD EPYC), summing to 54 s.", "Together these used 58 vCPU-minutes."]}}